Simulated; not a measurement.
{"step": "Si• + HF → Si–F + H", "site": "a dangling bond on Si, backed by three N", "place": "5.1 Å into the amorphous Si₃N₄ from interface 2, the N face, (000-1), of GaN under Si₃N₄", "stack": "Si₃N₄ on the polar faces of GaN", "series": ["a molecule that passivates one dangling bond and frees an H atom (at H166, a dangling bond on Si, backed by three N) in a stack of Si₃N₄ on the polar faces of GaN, by the molecule", "the step X• + HF → X–F + H (X is the site's own atom), at the dangling bonds in a stack of Si₃N₄ on the polar faces of GaN", "X• + HF → X–F + H (X is the site's own atom), at the dangling bond that H166 leaves in a stack of Si₃N₄ on the polar faces of Al₀.₂₅Ga₀.₇₅N, and in stacks of the same bonding, by the channel's share of Al"], "model": "The clean cell has 292 atoms and is 11.5 × 11.5 Å in the plane. It repeats 12 Å of GaN and 11 Å of amorphous Si₃N₄, with no vacuum. In the plane the GaN has r²SCAN's lattice constant (a = 3.184 Å). The film is one small network of about 3.0 g/cm³, which stands in for the glass. 10% of its atoms are H, which its band edges and permittivity leave out. Interface 1 has 13 Ga–N bonds to the film. Interface 2 has seven N–Si bonds to the film, with three threefold N atoms left unbonded to it. Both faces' bonding was chosen by counting electrons, to fill every bond and to offset the crystal's polarisation. In r²SCAN the highest filled level, which lies mostly on N in the film, is 0.4 eV over the channel's valence edge. The cell has one twofold N atom, five fourfold N atoms and one fivefold Si atom. The cell is one of 48 networks that were annealed by switching bonds under a model of springs, with 21 H atoms on chosen sorts of site. The learned potential PET-MAD relaxed the lowest, and r²SCAN chose among eight for a low energy, a clean gap, a small field in the channel and a usual density. The cell was aged until 47 anneals and pushes with PET-MAD proposed nothing that r²SCAN put 0.01 eV lower. r²SCAN then relaxed its atoms and its period. A real interface has many local structures, and this is only one.", "method": "Plane-wave PAW DFT in our DFT code, with waves that fade out about a cutoff of 510 eV and end at 561, the one k-point (¼, ¼, ¼) and 0.01 eV of Gaussian smearing. A model of springs sketched routes for this step, with its possible partners and the sides from which they meet. PET-MAD and another learned potential followed those, and proposed 3 routes. The meta-GGA r²SCAN took a single point at each one's top, and relaxed the ends of each, with all atoms free in a fixed lattice. It ran a climbing-image nudged elastic band of five inner images on 2 of them, and the one with about the lowest top is given, with a preference for the named bonds and for low ends. The screened hybrid HSE06 then relaxed that route's ends and band again. The values in the double range-separated hybrid HISS and the long-range corrected hybrid LC-ωPBE are single points on HSE06's structures. The values in r²SCAN+rVV10 and the GGA RPBE are single points on r²SCAN's structures. The periodic images of each stage's fitted dipole are removed by this study's own model of layered dielectrics. Every functional's start, top and end were solved with a search for lower electronic states. This is one step at one site of one model, and another mechanism can be lower. The energies have no vibrations, tunnelling or temperature.", "known_errors": "Against 10 measured activation energies of H₂'s reaction with dangling bonds and of the H's loss, with zero-point terms, HSE06 was 0.35 eV off on average (16% of their size). That missed our marks, but beat predicting no change between like cases. The others' mean misses were: HISS 0.36 eV (17%), r²SCAN 0.39 eV (18%). At the Si and Ge of a channel, its barriers counted from H₂ in the gas were on average 0.33 eV too low (21%), and its energies to free an H atom 0.48 eV too high (18%). Some of the measured barriers count from H₂ dissolved in the oxide, which could move that first error by 0.1 eV (6%) either way. Those are all in Si, SiGe, SiC or SiO₂, and no other material's, passivant's or step's energy was checked. In 162 cases drawn at random, a wider search from another seed found a top over 0.1 eV lower in r²SCAN for 11, by up to 1.05 eV (65% of its barrier). In 124 cases, VASP's r²SCAN barrier on the same structures differed by 0.01 eV on average (0.9%). A site alone was relaxed once from the clean stack's structure, with no search for lower forms. ", "notes": ["In HSE06 and r²SCAN the start reacted as it relaxed, so it was relaxed again with Si165–F293 held apart, at about a learned potential's distance. It is no minimum, and energies that count from it depend on that distance.", "In HSE06 the path from the end has to climb at least 1.49 eV out of a well past the top, which is more than its barrier. So no rate is given that way.", "In HSE06 and r²SCAN the top still has the end's bonds unstretched. They change between other images, where a top of their own wasn't climbed, and could be higher.", "In HSE06 the path passes a well of at least 1.49 eV, so it is more than one step, and only one of its tops was climbed.", "In HSE06 the path dips at least 1.49 eV under its start on that side of the top, so the barrier from that dip is higher.", "In r²SCAN the path from the end has to climb at least 1.57 eV out of a well past the top, which is more than its barrier. So no rate is given that way.", "In r²SCAN the path passes a well of at least 1.57 eV, so it is more than one step, and only one of its tops was climbed.", "In r²SCAN the path dips at least 1.57 eV under its start on that side of the top, so the barrier from that dip is higher."], "conventions": "The reaction energy is the end's less the start's. Each is this route's own local minimum, with the reactants or the products side by side, and their lowest form can lie well under it. Atoms keep their numbers in the clean stack, but for added ones and the site's own H, which follow those, and z runs across the layers. Each near atom is given in one periodic image, so a bond may cross the cell's edge. An IAO charge is an atom's charge in our DFT code's intrinsic atomic orbitals.", "bonds_in_HSE06": {"broken": ["N236–H294", "F293–H294"], "formed": ["Si165–F293"]}, "barrier_eV": {"HSE06": 0.38, "HISS": 0.39, "LC-ωPBE": 0.43, "r²SCAN": 0.19, "r²SCAN+rVV10": 0.18, "RPBE": 0.38}, "reverse_barrier_eV": {"HSE06": 0.6, "HISS": 0.77, "LC-ωPBE": 0.82, "r²SCAN": 0.51, "r²SCAN+rVV10": 0.51, "RPBE": 0.34}, "reaction_energy_eV": {"HSE06": -0.21, "HISS": -0.38, "LC-ωPBE": -0.38, "r²SCAN": -0.32, "r²SCAN+rVV10": -0.33, "RPBE": 0.04}, "eV over the neutral dangling bond alone and HF in the gas": {"start": {"HSE06": -0.11, "HISS": -0.15, "LC-ωPBE": -0.13, "r²SCAN": -0.34, "r²SCAN+rVV10": -0.53, "RPBE": 0.26}, "top": {"HSE06": 0.27, "HISS": 0.23, "LC-ωPBE": 0.3, "r²SCAN": -0.15, "r²SCAN+rVV10": -0.35, "RPBE": 0.63}, "end": {"HSE06": -0.33, "HISS": -0.53, "LC-ωPBE": -0.51, "r²SCAN": -0.66, "r²SCAN+rVV10": -0.86, "RPBE": 0.3}}, "eV over the neutral passivated site alone and a free H atom": {"start": {"HSE06": 0.43, "HISS": 0.57, "LC-ωPBE": 0.59, "r²SCAN": 0.34, "r²SCAN+rVV10": 0.26, "RPBE": 0.33}, "top": {"HSE06": 0.81, "HISS": 0.96, "LC-ωPBE": 1.02, "r²SCAN": 0.53, "r²SCAN+rVV10": 0.43, "RPBE": 0.71}, "end": {"HSE06": 0.21, "HISS": 0.19, "LC-ωPBE": 0.2, "r²SCAN": 0.02, "r²SCAN+rVV10": -0.08, "RPBE": 0.37}}, "reaction_energy_between_the_separated_parts_eV": {"HSE06": -0.54, "HISS": -0.73, "LC-ωPBE": -0.72, "r²SCAN": -0.68, "r²SCAN+rVV10": -0.78, "RPBE": -0.07}, "agreement_of_the_functionals": {"spread_of_the_barrier": "0.25 eV, or 66% of HSE06's barrier", "all_give_the_reaction_energy_one_sign": false}, "paths": {"HSE06": {"distance_along_it_angstrom": [0.0, 0.67, 1.38, 1.89, 2.62, 3.55, 4.45], "uncorrected_energy_eV": [0.0, -0.77, -1.26, -1.49, 0.38, -0.17, -0.22], "lengths_angstrom": {"Si165–F293": [2.43, 1.74, 1.61, 1.59, 1.58, 1.58, 1.58], "N236–H294": [1.42, 1.04, 1.02, 1.02, 1.37, 2.29, 2.53], "F293–H294": [1.03, 1.65, 1.92, 2.05, 2.26, 2.51, 2.65]}}, "r²SCAN": {"distance_along_it_angstrom": [0.0, 0.68, 1.38, 1.89, 2.48, 3.32, 4.28], "uncorrected_energy_eV": [0.0, -0.86, -1.53, -1.57, 0.19, -0.27, -0.32], "lengths_angstrom": {"Si165–F293": [2.43, 1.72, 1.6, 1.6, 1.58, 1.58, 1.58], "N236–H294": [1.36, 1.04, 1.02, 1.02, 1.44, 2.26, 2.57], "F293–H294": [1.07, 1.7, 1.95, 2.08, 2.24, 2.47, 2.67]}}}, "hydrogen's_vibrations_in_r²SCAN": {"moving_atoms_with_all_others_held": ["H294"], "harmonic_modes_per_cm": {"start": [1140, 1220, 1460], "top": ["1829i", 512, 745], "end": [295, 377, 520]}, "zero_point_energy_to_add_eV": {"barrier": {"H": -0.159, "D": -0.112}, "reverse_barrier": {"H": 0.004, "D": 0.003}, "reaction_energy": {"H": -0.163, "D": -0.115}}}, "electrons_in_HSE06": {"gap of GaN, eV": 3.21, "start": {"iao_charges": {"F293": -0.53, "H294": 0.4, "Si165": 1.12}, "hirshfeld_spins": {"Si165": 0.48, "N252": 0.09}, "localised orbitals over the valence edge of GaN": [{"eV": 1.59, "spin": "up", "filling": 1.0, "largest_shares": {"Si165": 0.42, "N252": 0.1, "F293": 0.08}}, {"eV": 4.2, "spin": "down", "filling": 0.0, "largest_shares": {"Si165": 0.34, "N252": 0.08, "Si212": 0.07, "F293": 0.06}}]}, "top": {"iao_charges": {"F293": -0.52, "H294": 0.02, "Si165": 1.6}, "hirshfeld_spins": {"H294": 0.31, "N236": 0.14}, "localised orbitals over the valence edge of GaN": [{"eV": 3.94, "spin": "up", "filling": 1.0, "largest_shares": {"H294": 0.37, "N236": 0.16}}]}, "end": {"iao_charges": {"F293": -0.52, "H294": -0.02, "Si165": 1.61}, "hirshfeld_spins": {"H294": 0.66}, "localised orbitals over the valence edge of GaN": [{"eV": 4.54, "spin": "down", "filling": 0.0, "largest_shares": {"H294": 0.28}}]}}, "ends_in_HSE06": {"start": [{"atom": "F293", "bonds_angstrom": {"H294": 1.027}}, {"atom": "H294", "bonds_angstrom": {"F293": 1.027, "N236": 1.417}, "bond_angles_degrees": [164.3]}, {"atom": "Si165", "bonds_angstrom": {"N287": 1.707, "N257": 1.724, "N252": 1.763}, "bond_angles_degrees": [96.5, 104.2, 115.8]}], "end": [{"atom": "F293", "bonds_angstrom": {"Si165": 1.58}}, {"atom": "H294", "bonds_angstrom": {}}, {"atom": "Si165", "bonds_angstrom": {"F293": 1.58, "N287": 1.672, "N257": 1.687, "N252": 1.722}, "bond_angles_degrees": [101.2, 106.8, 108.3, 109.8, 112.9, 117.8]}]}, "near_atoms_in_HSE06_angstrom": {"start": {"H294": [-0.07, 0.18, 0.52], "N236": [-1.38, -0.24, 0.17], "F293": [0.92, 0.2, 0.78], "Si214": [-1.56, -0.44, -1.59], "H158": [0.44, -1.67, -1.84], "Si191": [-1.59, -1.75, 1.08], "N284": [-0.42, 2.59, -0.03], "N157": [-0.53, -1.93, -2.06], "H170": [2.8, -0.06, 0.42], "Si234": [-2.69, 0.33, 1.3], "N169": [3.16, -0.75, -0.22], "H178": [0.31, -3.0, 1.15], "N177": [-0.42, -2.71, 1.8], "N239": [-2.03, 1.63, 2.17], "Si165": [1.78, 0.98, 2.91], "N278": [1.17, -3.68, -0.64], "N257": [2.24, -0.61, 3.41], "N287": [3.27, 1.38, 2.18], "N273": [-0.68, -0.16, 4.25], "N247": [0.99, 3.72, 2.22], "Si189": [1.01, -1.01, 4.51], "Si212": [0.42, 3.03, 3.78], "N252": [1.42, 1.82, 4.42], "Si210": [3.94, -1.16, 3.12], "Si233": [4.45, 1.46, 3.45]}, "top, those over 0.1 Å from the start": {"H294": [0.0, 0.0, 0.0], "F293": [0.69, 0.96, 1.93], "H170": [2.88, 0.02, 0.42], "Si165": [1.9, 0.92, 2.94]}, "end, those over 0.1 Å from the start": {"H294": [0.93, -1.1, 0.19], "F293": [0.71, 0.94, 1.88], "H170": [2.99, 0.07, 0.42], "Si165": [1.9, 0.92, 2.92], "N252": [1.4, 1.81, 4.31]}}, "other_routes_in_r²SCAN": ["Its top lies 0.97 eV over the given one's, and in it F293–H294 doesn't change as named."], "run_times": ["r²SCAN relaxation in our DFT code (292 atoms): 60 s on 16 vCPUs (AMD EPYC).", "r²SCAN single point with a search for lower states in our DFT code, 6 runs (291 to 293 atoms): 124 to 658 s each on 16 vCPUs (AMD EPYC, AMD EPYC 9755, Intel Xeon).", "sketches of the reaction's routes from a model of springs: 2 s on 2 vCPUs (AMD EPYC).", "searches for saddles and their ends with a learned potential, and not DFT (293 atoms): 26 s on one shared H100.", "r²SCAN single point in our DFT code, 3 runs (293 atoms): 241 to 342 s each on 16 vCPUs (Intel Xeon).", "r²SCAN relaxation of a reaction's end in our DFT code, 12 runs (291 to 293 atoms): 147 to 1,187 s each on 16 vCPUs (AMD EPYC, AMD EPYC 9755, Intel Xeon).", "r²SCAN relaxation of a reaction's end in our DFT code (293 atoms): 14 s on one H100.", "search of the reaction's routes with the learned potential PET-MAD (293 atoms): 1,118 s on 16 vCPUs (Intel Xeon).", "r²SCAN elastic band in our DFT code, 2 runs (293 atoms): 4,345 to 4,551 s each on 32 vCPUs (AMD EPYC 9755).", "HSE06 relaxation in our DFT code (292 atoms): 520 s on 16 vCPUs (AMD EPYC).", "HSE06 single point with a search for lower states in our DFT code (292 atoms): 599 s on 32 vCPUs (AMD EPYC).", "HSE06 relaxation of a reaction's end in our DFT code, 2 runs (293 atoms): 1,124 to 2,080 s each on 32 vCPUs (AMD EPYC 9755).", "HSE06 relaxation of a reaction's end in our DFT code, 2 runs (292 to 293 atoms): 17 to 23 s each on one H100.", "HSE06 elastic band in our DFT code (293 atoms): 456 s on one H100.", "HSE06 single point with a search for lower states in our DFT code, 4 runs (292 to 293 atoms): 39 to 58 s each on one H100.", "HSE06 relaxation of a reaction's end in our DFT code (291 atoms): 22 s on one H200.", "HSE06 single point with a search for lower states in our DFT code (291 atoms): 35 s on one H200.", "HISS single point with a search for lower states in our DFT code, 4 runs (292 to 293 atoms): 54 to 58 s each on one H100.", "HISS single point with a search for lower states in our DFT code (292 atoms): 620 s on 32 vCPUs (AMD EPYC).", "HISS single point with a search for lower states in our DFT code (291 atoms): 52 s on one H200.", "RPBE single point with a search for lower states in our DFT code, 6 runs (291 to 293 atoms): 113 to 525 s each on 16 vCPUs (AMD EPYC, Intel Xeon).", "r²SCAN+rVV10 single point with a search for lower states in our DFT code, 6 runs (291 to 293 atoms): 159 to 929 s each on 16 vCPUs (AMD EPYC, Intel Xeon).", "LC-ωPBE single point with a search for lower states in our DFT code, 4 runs (292 to 293 atoms): 77 to 98 s each on one H100.", "LC-ωPBE single point with a search for lower states in our DFT code, 2 runs (291 to 292 atoms): 79 s each on one H200.", "r²SCAN displacements of hydrogen in our DFT code, 3 runs (293 atoms): 985 to 1,179 s each on 16 vCPUs (Intel Xeon)."]}